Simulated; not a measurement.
{"formula": "ZnAs2O4", "space_group": "P2_1/c", "property": "point defect", "of": {"defect": "Se on As's site", "site": ["As", "4e", 0.4926, 0.7175, 0.9068]}, "method": {"name": "DD-RSH-CAM supercell at one k-point, with the atoms held where r²SCAN+rVV10 left them after a search in PBEsol, and corrected for its size", "program": "VASP 6.6.1, with our DFT code for the band gap and the permittivities, and pydefect 0.10.1 for the correction", "known_error": "Seventeen donors' levels were 0.19 eV from measured ones on average, but the six deeper than 0.1 eV were 0.4 off and the worst 1.7."}, "notes": ["Only the nearest neighbours are listed, so longer bonds may be left out.", "In our tests on nine oxides of Zn, Cd or main-group metals, DD-RSH-CAM's gap was always wider than the measured one, by 0.7 eV on average. So this gap may be too wide, and levels may lie nearer one edge or both than is given.", "The remaining notes are on the crystal's structure and ground state.", "The gap in r²SCAN+rVV10 is typically 20 to 30% too narrow, by our tests."], "caution": "Some of these results are doubtful; see the notes after them.", "values": {"host_band_gap_eV": 6.01, "stable_charges": [1, -1], "transition_levels": [{"charges": "+1/-1", "above_valence_band_eV": 3.84, "below_conduction_band_eV": 2.18}]}, "structure": {"cell": {"a": 4.531, "b": 4.989, "c": 17.469, "beta": 91.07}, "sites": [["Zn", "4e", 0.2452, 0.0122, 0.2487], ["As", "4e", 0.0094, 0.7267, 0.0906], ["As", "4e", 0.4926, 0.7175, 0.9068], ["O", "4e", 0.0093, 0.2346, 0.8091], ["O", "4e", 0.1097, 0.6204, 0.9117], ["O", "4e", 0.3915, 0.6295, 0.0836], ["O", "4e", 0.496, 0.2372, 0.6936]], "relaxed_in": "r²SCAN+rVV10", "starting_structure": "a measured one from the Crystallography Open Database"}, "ground_state": {"method": "r²SCAN+rVV10", "program": "our DFT code", "energy_above_hull_meV_per_atom": 0, "magnetic_order": "none"}, "notes_on_the_results": {"notes": ["Charges from +1 to −1 were calculated, in a supercell of 112 atoms whose images lie 10.0 Å apart. There, at one mean-value k-point, away from Γ, VASP relaxed ten defect structures with PBEsol, and then, with r²SCAN+rVV10, the best at each charge that the defect held. A relaxation stops, often at its first step in the second functional, once it is predicted to gain under 4 meV more in the first or 8 meV in the second, and that gain is counted. One that runs out of steps may have up to 50 meV left. The size correction (after Kumagai and Oba) uses a static permittivity of 6.7 to 9.8 by axis. Of two sites it is on the one that is lowest at a charge of +1, by 0.01 eV in PBEsol. Its other charges were started only there, and on another site its levels may differ.", "VASP then ran DD-RSH-CAM on three of the defect's structures and on the perfect cell, with the atoms held. Those are the states that were stable in r²SCAN or might become so, and the hybrid hasn't tested any other charge. The valence-band top is the perfect cell's highest level, moved by r²SCAN's step from its k-point to the true top, and the gap of 6.0 eV is DD-RSH-CAM's by our DFT code. DD-RSH-CAM's share of exact exchange falls from 100% at short range to 26% at long range, which is the inverse of the crystal's electronic permittivity, and is half way between at 0.4 Å.", "As the Fermi level rises through the gap, the defect's charge goes from +1 to −1. (+1/−1) lies 3.84 eV above the valence-band top and 2.18 eV below the conduction-band bottom. It takes more than one electron at once (negative U), and there the charge 0 lies 0.12 eV higher.", "Counting from the valence-band top, the study from r²SCAN+rVV10's energies, in HSE06's gap of 4.8 eV, has (+1/−1) at 2.80 eV. That puts (+1/−1) 2.05 eV below HSE06's conduction-band bottom.", "At a charge of +1, it has 3 O at 1.71 to 1.75 Å, where As had 3 O at 1.76 to 1.82 Å. At a charge of −1, it has 2 O at 1.79 to 1.81 Å, where As had 3 O at 1.76 to 1.82 Å (of which 1 O is now 2.86 Å away), and lies 0.4 Å off the site, and one O atom has moved 0.7 Å away from the defect's site.", "At a charge of +1, DD-RSH-CAM leaves a force of 2.3 eV/Å, net of any in the perfect cell, on an atom, so that state might gain up to some tenths of an eV by relaxing.", "The remaining notes are on the crystal's structure and ground state.", "An estimate puts this formula's other structure higher. It rests on a stored DFT result in our DFT code's r²SCAN+D4, shifted by a fit to the scale of our DFT code's r²SCAN+rVV10. Only the shift depends on a structure that a learned potential relaxed."]}, "run_times": {"this_property": ["Our DFT code, r²SCAN DFPT permittivity and Born charges with their ground state (28 atoms, 24 k-points, further k-points of its own for the field's response): 60 s on 4 vCPUs (AMD EPYC).", "Our DFT code, RPA@r²SCAN dielectric matrix at one q-point with its ground state (28 atoms, 4 k-points, 1,647 empty bands, 150 eV screening cutoff): 3.3 min on 16 vCPUs (AMD EPYC).", "Our DFT code, DD-RSH-CAM single point (28 atoms, 18 k-points): 81 s on 16 vCPUs (AMD EPYC).", "Our DFT code, DD-RSH-CAM's screened stand-in single point with band energies (28 atoms, 18 k-points, bands at 2 k-points): 2.5 min on 16 vCPUs (Intel Xeon Platinum 8488C).", "Our DFT code, r²SCAN single point, 2 runs (28 atoms): 12 s (24 k-points) and 58 s (96 k-points) on 4 vCPUs (Intel Xeon).", "Our DFT code, r²SCAN single point with band energies, 4 runs (28 atoms): from 17 s (50 k-points, bands at 4 k-points) to 98 s (24 k-points, bands at 32 k-points) on 4 vCPUs, summing to 4.3 min.", "Our DFT code, HSE06 single point with band energies (28 atoms, 18 k-points, bands at 2 k-points): 3.2 min on 16 vCPUs (Intel Xeon Platinum 8124M).", "Our DFT code, r²SCAN DFPT Γ-point phonons, permittivity and Born charges with their ground state (28 atoms, 24 k-points, further k-points of its own for the field's response): 3.6 min on 4 vCPUs (AMD EPYC).", "pydefect, finite-size charge corrections, 11 runs: 2 to 4 s each on 4 vCPUs (AMD EPYC), summing to 32 s.", "Its runs, timed or not, include those on the perfect crystal, and the semilocal search for the defect's structures."]}}